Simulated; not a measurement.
{"material": "amorphous Ta₆₉Zr₃₁ oxide", "nominal_atomic_percent": {"O": 70.1, "Ta": 20.63, "Zr": 9.27}, "how_its_cells_were_made": "The learned potential PET-MAD-S 1.6 cooled 6 melts of about 97 atoms (starting temperature 4100 to 4500 K) at 91 to 99 K/ps, with its pressure corrected to DFT's, to 45% of their starting temperature, and then to 300 K in a few ps. VASP, in r²SCAN+rVV10 without spin, then relaxed each glass's atoms and volume at 0 K. Springs kept the hot anions from pairing. So fast a quench leaves more disorder than a real glass has, and the composition may really crystallise or unmix.", "cell": "Number 3 of 6. One cell's values scatter about the glass's.", "atoms_in_the_cell": {"O": 68, "Ta": 20, "Zr": 9}, "structure": {"method": "A learned potential's quench, last relaxed in r²SCAN+rVV10 by our DFT code.", "cubic_cell_side_angstrom": 10.815, "positions_angstrom": {"O": [[3.35, 5.59, 1.82], [6.04, 9.52, 2.63], [2.24, 4.5, 7.66], [7.04, 3.87, 6.64], [9.05, 4.93, 8.22], [9.79, 9.47, 1.79], [10.67, 8.31, 10.68], [2.4, 0.27, 2.29], [8.22, 1.05, 7.47], [4.12, 1.83, 0.43], [10.71, 2.98, 7.49], [6.44, 4.75, 3.94], [7.56, 8.24, 1.1], [6.26, 7.71, 4.86], [4.3, 3.69, 6.4], [9.17, 4.31, 3.62], [6.21, 2.15, 4.8], [1.44, 1.09, 7.04], [10.08, 0.33, 5.79], [1.92, 3.35, 1.24], [8.99, 8.64, 6.91], [10.68, 6.73, 7.81], [0.01, 7.66, 5.15], [1.39, 5.1, 3.56], [0.15, 2.18, 3.86], [0.31, 4.48, 9.72], [1.5, 8.48, 8.64], [3.77, 8.76, 4.2], [10.66, 1.25, 0.98], [4.32, 1.09, 6.87], [6.61, 0.95, 1.31], [2.17, 2.72, 5.57], [6.52, 10.18, 6.75], [8.58, 5.92, 5.63], [9.14, 2.84, 5.82], [5.7, 6.67, 2.3], [3.67, 7.61, 9.81], [5.95, 8.96, 9.33], [5.58, 3.87, 1.37], [7.87, 10.25, 4.45], [7.14, 6.99, 8.12], [1.54, 6.34, 0.07], [4.95, 6.11, 7.05], [4.46, 3.09, 8.92], [3.84, 3.58, 3.74], [6.92, 3.36, 9.0], [0.03, 6.6, 2.18], [8.89, 6.18, 0.04], [8.41, 10.47, 10.53], [3.42, 10.36, 8.76], [0.47, 5.01, 5.83], [1.54, 10.2, 10.61], [2.55, 6.9, 6.17], [4.49, 9.94, 0.77], [10.49, 10.57, 8.95], [8.66, 7.19, 3.14], [8.1, 2.12, 3.36], [1.94, 1.61, 9.36], [2.54, 8.42, 1.6], [5.4, 5.52, 9.39], [10.44, 4.26, 1.27], [4.56, 8.55, 7.19], [4.07, 5.97, 4.46], [1.5, 9.66, 6.54], [9.28, 2.64, 9.49], [4.59, 0.52, 3.65], [5.96, 0.65, 9.48], [8.21, 3.28, 0.85]], "Ta": [[10.2, 10.39, 0.13], [1.07, 7.91, 6.67], [9.3, 4.33, 10.53], [7.67, 3.6, 4.68], [0.15, 1.95, 5.71], [4.45, 7.57, 5.45], [1.54, 5.14, 1.59], [3.67, 9.77, 2.41], [5.17, 7.27, 8.68], [6.87, 7.83, 3.04], [5.5, 4.31, 7.86], [1.99, 8.13, 10.59], [1.47, 10.53, 8.43], [4.87, 4.89, 2.71], [8.71, 6.72, 7.26], [8.36, 10.3, 6.27], [9.48, 7.61, 1.24], [0.39, 4.77, 7.9], [8.49, 2.84, 7.83], [5.14, 10.49, 8.08]], "Zr": [[4.2, 1.98, 4.96], [2.87, 2.49, 7.76], [6.64, 0.64, 3.34], [6.52, 9.92, 0.3], [10.29, 5.98, 4.15], [2.55, 4.78, 5.3], [2.24, 1.46, 0.6], [5.91, 2.43, 10.77], [9.74, 2.63, 2.29]]}}, "density": {"method": "The volume that VASP's r²SCAN+rVV10 gave after the learned potential's quench.", "known_error": "It was 4% from the measured density (root mean square) in 45 oxide glasses and dense films.", "g_per_cm3": 7.26}, "thermal_conductivity": {"method": "Calculated by the harmonic theory of Allen and Feldman, in r²SCAN+rVV10 without spin, by our plane-wave PAW DFT code. That relaxed the cell's atoms again at its volume, to 0.003 eV/Å, and found its force constants by perturbation theory, at 500 eV and Γ. They were interpolated to 4×4×4 wavevectors, with the long-ranged forces of the Born charges. A mode's diffusivity sums its couplings to the others by the heat flux, and we gave that sum's delta function a Gaussian's standard deviation of 1.2 meV, which is four spacings of the lower half of the modes. The modes have Bose–Einstein statistics, and the structure is frozen at every temperature. Anharmonicity, the long free paths of sound waves, any electrons' heat and a film's interfaces are left out.", "known_error": "It usually reads low, and it failed its check on films. For about 55 bulk oxide glasses at room temperature, it gave a median 0.8 of the measured value, and 0.65 to 1.1 for eight in ten. About a quarter of those were measured as diffusivities, which we multiplied by our own heat capacities. For 19 oxide and nitride films the median was 0.8 too, but that range was 0.5 to 1.6, and it predicted the changes between one laboratory's films no better than assuming none. In–Zn and In–Ga–Zn oxides read 0.45 to 0.75, and no oxide of Hf or Zr could be checked. Other temperatures are nearly unchecked, and the cold values can be much lower still, as Si₃N₄'s was at 100 K.", "at_300_k_w_per_m_k": 0.774, "along_x_y_and_z_at_300_k_w_per_m_k": [0.811, 0.817, 0.693], "by_temperature_w_per_m_k": {"100 K": 0.379, "150 K": 0.524, "200 K": 0.633, "250 K": 0.714, "300 K": 0.774, "400 K": 0.852, "500 K": 0.897, "600 K": 0.925}}, "dielectric_response": {"method": "Perturbation theory in r²SCAN+rVV10 by our DFT code, on a shifted 2×2×2 mesh, with the ions' part from the harmonic modes at Γ. One soft mode can dominate that part in a cell.", "known_error": "These weren't themselves checked against measurements. In 356 oxide cells both constants were a median 2% above those of a method in VASP, whose static constant erred by about 25% against measured oxides. That one was 1.6 to 1.8 times too high for five of nine films with much La or Zr, and only 0.4 to 0.6 of the four highest measured constants, those of Nb₂O₅, SrTa₂O₆, LaLuO₃ and a bismuth borate.", "electronic_dielectric_constant": 4.52, "static_dielectric_constant": 20.6, "mean_born_charges_e": {"O": -2.53, "Ta": 6.13, "Zr": 5.46}}, "run_times": ["r²SCAN+rVV10 relaxation, perturbation theory with a field and Allen–Feldman sums in our DFT code (97 atoms): 513 s on 16 vCPUs (AMD EPYC)."]}